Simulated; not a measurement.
{"step": "RhCl(CO)2* → RhCl(CO)* + CO*", "covered_by": "CO*, 8 in the cell, or 7.9 a nm²", "face": "Rh(111)", "about": "Part of a network of reactions for the thermal atomic layer deposition of Rh on itself. The slab was cut from the crystal at rev-vdW-DF2's lattice (a = 3.811 Å), and is 6.6 Å thick, with its lowest 50% of atoms held. In rev-vdW-DF2's tests of this slab with Cl, CO and an adatom, a finer k-mesh than the energies' moved an energy of adsorption by up to 0.01 eV (0.6%), a wider cell (where the site was the same) by 0.04 eV (2.1%), and more held layers by 0.06 eV (3.0%), where the percentages are of those energies' mean size. The clean slab has no moment in rev-vdW-DF2, but r²SCAN+rVV10 has a magnetic state that is 3 meV an atom lower, which isn't used.", "method": "Plane-wave PAW DFT in our DFT code. rev-vdW-DF2 made the structures and vibrations, from starts that learned potentials proposed, and r²SCAN+rVV10, optB88-vdW and RPBE are single points on those structures. optB88-vdW is close kin to rev-vdW-DF2, so their agreement shows little. RPBE has no dispersion, so it binds large fragments too weakly, to the slab and to each other. A star marks what is adsorbed. Energies are electronic, with no zero-point energy unless they say so. PET-MAD ran with D3 dispersion. The slab is Rh64, with its lowest 32 atoms held, in a cell of 1.01 nm² by 25 Å, with a dipole correction. Its k-mesh is 2×2 shifted for structures and 3×3 shifted for energies, which are extrapolated from a Gaussian smearing of 0.2 eV. Each energy had a search for lower electronic states. rev-vdW-DF2's also tested for a magnet, and the other methods have spin only where it found one. In a bond or a structure the slab's atoms are marked (s) and the layer's (l), and z is from the slab's highest atom under the layer alone. Atoms count as bonded within 1.22 times the sum of their covalent radii plus 0.1 Å, and hollows of different stacking aren't told apart. Wavenumbers are with the slab held still, so by the reduced mass the stretch of a bond to one of its atoms is too low, by up to about half where that atom is much the lighter. The layer is held still too, so the stretch of a heavy atom's bond to one of its light atoms can be several times too low. The layer's copies are spectators, and whatever the equation names is added to them. Every structure has that same count, which stay whole on the slab but are arranged anew, and its energy is taken against the layer alone, as its own search arranged it, which needn't be the lowest way. What is added can squeeze the spectators into the rest of a small cell, which can cost more than on a wide face at this coverage. Only a metal atom that is added, bare or in a complex, may bond to spectators, and not if one of its ligands is their like. Any other bond to one counts as another species, and so as another step. Whether such a layer would form, or last at a process's temperature, isn't tested here. Each reactant and product is at its lowest found, in a cell of its own with the whole layer. But RhCl(CO)2* was sought by landing the free molecule, so a lower form may lie behind a barrier. A path may pass through such a form, and the values still count from the given one.", "the_layer_alone_in_rev-vdW-DF2": {"copies_by_their_bonds": {"C to 3 Rh": 8}}, "search": "The learned potential PET-MAD began 18 scans and 40 guesses with the bonds half made, tried tops in 64 further arrangements of the spectators, and refined the lowest. DFT tried 3 of its lowest paths, and a lower one may exist. Moves between sites, of the spectators too, are taken to be faster than the step.", "known_errors": ["Against 15 barriers of small molecules on Ru, Rh, Ir and NiAl, derived from measurements (three are those of functionals that match molecular beams, one of them RPBE), the mean absolute error was 0.41 eV (46% of the mean size) in rev-vdW-DF2, 0.50 (55%) in r²SCAN+rVV10, 0.35 (39%) in optB88-vdW and 0.16 (18%) in RPBE. On average rev-vdW-DF2 put the 7 from the gas 0.56 eV (77%) too low, the 5 splittings on the surface 0.29 eV (31%) too low and the 3 recombinations 0.28 eV (22%) too high. In rev-vdW-DF2, 29 differences between them of over 0.2 eV (0.87 on average) were 58% off, and 86% had the right sign. So rev-vdW-DF2 missed our pass mark (0.2 eV and 25%, with differences under 50% off and 85% right in sign). RPBE met it. Trends between faces are barely tested. No measured case had a halogen, a precursor or a large ligand, or was on Mo or a silicide.", "In all 26 whole reactions that were checked against tabulated enthalpies (of metal halides, carbonyls and RuO₄), all four methods put the way from the gaseous precursor to the film too far uphill, by a mean 1.6 to 1.9 eV a molecule (47% to 57% of the mean size). Their spread doesn't show this error, and how it's shared among the steps is unknown.", "That check is of clean faces. Among spectators only two values were checked, water's binding among O on Ru and CO's barrier to burning among O on Rh (with 0.44 of a layer, against the measured 0.5), and the mean absolute error was 0.18 eV (20% of the mean size) in rev-vdW-DF2, 0.33 (37%) in r²SCAN+rVV10, 0.18 (21%) in optB88-vdW and 0.27 (30%) in RPBE. These are too few for a pass.", "A lower arrangement may exist. A fragment that is no step's reactant has seldom had such a start.", "Of 161 random states and tops on covered faces, a search twice as long from another seed found one lower by over 0.1 eV for 29 (18%), by 1.12 eV at most, and only a higher one for 25. It found one for 1 of the 2 that had none.", "In 14 random cases with no spin in the narrower cells, VASP's r²SCAN+rVV10 gave the saddles' heights over their two ends within 0.008 eV of this program's on average (1.0% of their mean size), and 0.04 eV at worst."], "outcome": "The top is a saddle that was converged on DFT's forces, with a negative curvature along its mode. DFT relaxations from its two sides gave the structures before and after it. Those could stop at 0.05 eV/Å, so either may be a shelf and no true minimum.", "top_above_the_reactants_eV": {"covered": {"rev-vdW-DF2": 0.34, "r²SCAN+rVV10": 0.33, "optB88-vdW": 0.39, "RPBE": 0.36, "range": "0.06 eV, 17% of their mean size (0.06 eV without RPBE)"}, "clean": {"rev-vdW-DF2": 0.29, "r²SCAN+rVV10": 0.31, "optB88-vdW": 0.27, "RPBE": 0.26}}, "top_above_the_free_molecule_eV": {"covered": {"rev-vdW-DF2": -1.91, "r²SCAN+rVV10": -2.54, "optB88-vdW": -1.95, "RPBE": 0.45, "range": "2.99 eV, 175% of their mean size (0.63 eV without RPBE)", "signs": "differ, but only by RPBE's"}, "clean": {"rev-vdW-DF2": -3.29, "r²SCAN+rVV10": -3.82, "optB88-vdW": -3.26, "RPBE": -1.66}}, "rise_of_the_top_from_the_clean_face_eV": {"rev-vdW-DF2": 1.38, "r²SCAN+rVV10": 1.29, "optB88-vdW": 1.31, "RPBE": 2.12, "range": "0.83 eV, 54% of their mean size (0.09 eV without RPBE)", "signs": "agree"}, "rates": {"about": "By transition-state theory, at kT/h over the highest in free energy of the top and the two sides, with no tunnelling, diffusion or count of equivalent paths. Where two fragments meet, a constant is per site, and is to be multiplied by both coverages. The adsorbate's atoms vibrate harmonically on a rigid slab, with imaginary modes and those under 50 cm⁻¹ raised to that, which understates the entropy of what is loosely bound. They leave out the layer's own vibrations and the entropy of its arrangements. The products apart have no energy here, so no rise to them is counted.", "°C": [200, 300, 400], "forward": {"rev-vdW-DF2_zero_point_change_to_the_top_eV": -0.03, "rev-vdW-DF2_prefactor_over_the_top_at_300_°C_per_s": "2.7e+12", "log10_rate_constant_per_s": {"rev-vdW-DF2": [9.1, 9.7, 10.1], "r²SCAN+rVV10": [9.2, 9.8, 10.2], "optB88-vdW": [8.5, 9.2, 9.7], "RPBE": [8.9, 9.5, 10.0], "range": [0.7, 0.6, 0.5], "range_without_RPBE": [0.7, 0.6, 0.5]}}, "from_the_gas": {"about": "Of an ideal gas that is trapped at every collision, and then either leaves or takes this step, on 15 sites a nm². It assumes a free way to where the path begins, which may be a ready hole in the layer, so the real chance may be orders of magnitude lower.", "collisions_per_site_and_s_at_10_Pa": [5800.0, 5300.0, 4900.0], "log10_chance_per_collision_if_the_way_in_is_free": {"rev-vdW-DF2": [0.0, 0.0, 0.0], "r²SCAN+rVV10": [0.0, 0.0, 0.0], "optB88-vdW": [0.0, 0.0, 0.0], "RPBE": [-11.6, -10.6, -9.8], "range": [11.6, 10.6, 9.8], "range_without_RPBE": [0.0, 0.0, 0.0]}}}, "in_rev-vdW-DF2": {"apart": {"RhCl(CO)2*": "Rh to 3 Rh; C to 1 Rh; Cl to 1 Rh"}, "along_the_path": {"before": {"eV_against_the_top_on_the_structures_mesh": -0.22, "parting_Rh1–C4_Å": 2.52, "bonded": "Rh to 3 Rh; C to 3 Rh; Cl to 2 Rh"}, "top": {"eV_against_the_top_on_the_structures_mesh": 0.0, "parting_Rh1–C4_Å": 2.9, "bonded": "Rh to 3 Rh; C to 3 Rh; Cl to 1 Rh"}, "after": {"eV_against_the_top_on_the_structures_mesh": -0.07, "parting_Rh1–C4_Å": 3.07, "bonded": "Rh to 3 Rh; C to 3 Rh; Cl to 1 Rh"}}, "at_the_top": {"bonds_to_the_slab_Å": {"Rh1–Rh(s)": [2.62, 2.71, 2.9], "C4–Rh(s)": [2.03, 2.06, 2.13], "Cl6–Rh(s)": [2.37]}, "own_bonds_Å": {"Rh1–C2": 1.87, "C2–O3": 1.15, "C4–O5": 1.2, "Rh1–Cl6": 2.27}, "bader_charge_e": -0.05, "bader_charges_e": {"Rh1": 0.53, "C2": 1.05, "O3": -1.05, "C4": 0.72, "O5": -1.04, "Cl6": -0.27}, "work_function_eV": {"the_layer_alone": 7.17, "with_it": 6.71}, "wavenumbers_cm-1": "81i 69 74 91 112 136 155 197 214 299 324 359 388 415 429 454 1649 2044", "to_the_nearest_spectators_Å": ["Rh1–O(l) 2.64", "C4–C(l) 2.92", "Cl6–O(l) 3.04"], "structure_Å": "Rh1 0.00 0.00 2.14; C2 -0.56 0.93 3.67; O3 -0.93 1.47 4.61; C4 1.61 2.29 1.38; O5 1.59 2.11 2.57; Cl6 -1.76 -1.43 2.24; Rh(s) 0.39 -1.46 -0.10; Rh(s) -0.97 0.83 -0.14; Rh(s) 1.67 0.86 -0.06; Rh(s) 0.36 3.15 -0.01; Rh(s) 3.05 3.19 0.10; Rh(s) -2.28 -1.47 -0.07; O(l) 1.60 -2.06 2.56; C(l) 4.53 2.29 1.46; O(l) -2.21 -4.42 2.59"}}, "doubts": ["The barrier to getting through the layer from the gas has no estimate here, and may be what limits this step.", "Some of these results are doubtful; see the notes after them."], "notes_on_the_results": {"doubts": ["In rev-vdW-DF2 2 of 6 starts of RhCl(CO)2* didn't stay as they were. The lowest of those bonded to a spectator, or changed or pushed off one, 0.14 eV above the given state."]}, "run_times": ["a search for a fragment's layers with the learned potential PET-MAD (104 atoms): 1,546 s on 16 vCPUs (AMD EPYC).", "anneals by molecular dynamics, and relaxations with a learned potential, and not DFT (80 atoms): 103 s on one shared H100.", "relaxations with a learned potential, and not DFT (80 atoms): 1 s on one shared H100.", "rev-vdW-DF2 relaxation of a slab in our DFT code, 4 runs (80 atoms): 43 to 122 s each on 16 vCPUs (AMD EPYC).", "rev-vdW-DF2 single point on a slab in our DFT code, with a search for lower electronic states, 3 runs (80 to 86 atoms): 28 to 667 s each on 16 vCPUs (AMD EPYC, Intel Xeon).", "a search for a fragment's poses with the learned potential PET-MAD (70 atoms): 605 s on 16 vCPUs (AMD EPYC).", "a search for a step's saddles with the learned potential PET-MAD, 2 runs (70 to 86 atoms): 516 to 2,282 s each on 16 vCPUs (AMD EPYC).", "a search for a fragment's poses among spectators with the learned potential PET-MAD (86 atoms): 635 s on 16 vCPUs (Intel Xeon).", "rev-vdW-DF2 search for a saddle and its ends in our DFT code, with the learned potential PET-MAD choosing the steps (86 atoms): 725 s on 16 vCPUs (AMD EPYC).", "r²SCAN+rVV10 single point on a slab in our DFT code, with a search for lower electronic states, 2 runs (80 to 86 atoms): 123 to 164 s each on 16 vCPUs (AMD EPYC).", "optB88-vdW single point on a slab in our DFT code, with a search for lower electronic states, 2 runs (80 to 86 atoms): 46 to 53 s each on 16 vCPUs (AMD EPYC).", "RPBE single point on a slab in our DFT code, with a search for lower electronic states, 2 runs (80 to 86 atoms): 36 to 57 s each on 16 vCPUs (AMD EPYC).", "rev-vdW-DF2 force constants of an adsorbate by finite differences in our DFT code (86 atoms): 2,703 s on 16 vCPUs (Intel Xeon)."]}